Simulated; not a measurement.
{"formula": "NaCaSiO3(OH)", "space_group": "P2_1", "property": "point defect", "of": {"defect": "Na on Ca's site"}, "method": {"name": "HSE06 supercell at one k-point, with the atoms held where r²SCAN left them after a search in PBEsol, and corrected for its size", "program": "VASP 6.6.1, with our DFT code for the band gap and the permittivities, and pydefect 0.10.1 for the correction", "known_error": "This sort of defect wasn't checked systematically, but donors' levels deeper than 0.1 eV were 0.3 eV from measured ones on average, and anion vacancies' 0.5 eV; it binds localised holes less deeply than our study in r²SCAN, by up to 2 eV in the widest gaps."}, "notes": ["Charges from +1 to −1 were calculated, in a supercell of 96 atoms whose images lie 9.8 Å apart. There, at one mean-value k-point, away from Γ, VASP relaxed seven defect structures with PBEsol, and then, with r²SCAN, the best at each charge that the defect held. A relaxation stops, often at its first step in the second functional, once it is predicted to gain under 4 meV more in the first or 8 meV in the second, and that gain is counted. One that runs out of steps may have up to 50 meV left. The size correction (after Kumagai and Oba) uses a static permittivity of 6.8 to 12.1 by axis.", "Only the nearest neighbours are listed, so longer bonds may be left out.", "The remaining notes are on the crystal's structure and ground state.", "The gap in r²SCAN is typically 20 to 30% too narrow, by our tests."], "caution": "Some of these results are doubtful; see the notes after them.", "values": {"host_band_gap_eV": 6.29, "stable_charges": [0, -1], "further_charges_may_be_stable": true, "transition_levels": [{"charges": "0/-1", "above_valence_band_eV": 0.81, "below_conduction_band_eV": 5.49}]}, "structure": {"cell": {"a": 5.4, "b": 7.033, "c": 5.453, "beta": 116.46}, "sites": [["Na", "2a", 0.1376, 0, 0.2572], ["Ca", "2a", 0.504, 0.2516, -0.007], ["H", "2a", 0.4603, 0.268, 0.4639], ["Si", "2a", 0.1566, 0.5116, 0.3737], ["O", "2a", 0.1755, 0.0024, 0.802], ["O", "2a", 0.2651, 0.5047, 0.7032], ["O", "2a", 0.2885, 0.6928, 0.2884], ["O", "2a", 0.2888, 0.315, 0.2948]], "relaxed_in": "r²SCAN", "starting_structure": "a measured one from the Crystallography Open Database"}, "ground_state": {"method": "r²SCAN", "program": "our DFT code", "energy_above_hull_meV_per_atom": 0, "magnetic_order": "none"}, "notes_on_the_results": {"notes": ["VASP then ran HSE06 on two of the defect's structures and on the perfect cell, with the atoms held. Those are the states that were stable in r²SCAN or might become so, and the hybrid hasn't tested any other charge. The valence-band top is the perfect cell's highest level, moved by r²SCAN's step from its k-point to the true top, and the gap of 6.3 eV is HSE06's by our DFT code.", "As the Fermi level rises through the gap, the defect's charge goes from 0 to −1. (0/−1) lies 0.81 eV above the valence-band top and 5.49 eV below the conduction-band bottom. No positive state was found to be stable in the gap (but no starting structure put a second hole into the first one's distortion).", "Counting from the valence-band top, the study from r²SCAN's energies, in the same gap, has (0/−1) at 1.80 eV. That study's energy at a charge of 0 isn't plain r²SCAN's, whose self-interaction tends to spread a carrier. The trapped hole's energy is taken from its orbital, as calculated in the same structure without that carrier.", "At a charge of −1, it has 6 O at 2.36 to 2.48 Å and 2 H at 2.64 to 2.73 Å, where Ca had 6 O at 2.31 to 2.44 Å and 2 H at 2.68 to 2.79 Å. At a charge of 0, with one unpaired electron and 71% of the atoms' spin on one O, it has 6 O at 2.36 to 2.46 Å and 2 H at 2.57 to 2.88 Å, where Ca had 6 O at 2.31 to 2.44 Å and 2 H at 2.68 to 2.79 Å.", "With self-interaction taken out, the study in r²SCAN traps a hole 1.80 eV from the valence-band top, at a charge of 0. Methods can differ by half an eV or more on such a carrier, even on one structure.", "HSE06 often makes so wide a gap too narrow, by a few tenths of an eV or, in the widest, by over 2 eV, so levels may lie further from one edge or both than is given, and one just inside the true gap may be missed."]}, "run_times": {"this_property": ["Our DFT code, r²SCAN single point (16 atoms, 48 k-points): 11 s on 4 vCPUs (Intel Xeon Platinum 8488C).", "Our DFT code, HSE06 single point with band energies (16 atoms, 32 k-points, bands at 1 k-point): 38 s on 16 vCPUs (AMD EPYC).", "Our DFT code, r²SCAN single point with band energies (16 atoms, 96 k-points, bands at 4 k-points): 22 s on 4 vCPUs (AMD EPYC).", "Our DFT code, r²SCAN DFPT Γ-point phonons, permittivity and Born charges with their ground state (16 atoms, 48 k-points, further k-points of its own for the field's response): 29 s on 16 vCPUs (AMD EPYC).", "pydefect, finite-size charge corrections, 16 runs: 2 to 3 s each on 4 vCPUs (AMD EPYC), summing to 42 s.", "Its runs, timed or not, include those on the perfect crystal, and the semilocal search for the defect's structures."]}}